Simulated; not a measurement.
{"formula": "VMnSi4", "space_group": "C2/m", "property": "magnetocrystalline anisotropy and orbital moments", "method": {"name": "r²SCAN with spin–orbit coupling, in the projected form, by second variation, summed by tetrahedra", "program": "dft", "known_error": "On 20 ferromagnetic metals in our tests, given their measured structures and orders, it had the measured easy direction for 16 and the anisotropy constant within a factor of two for 10, but another order can reverse its sign. r²SCAN has no unique form for spins that can tilt. On 60 random magnets with small cells, in the DFT code but with smearing, older PAW data and coarser k-meshes, the spin–orbit part in its multicollinear form, which we trust less, differed from the projected form's by a median of 21%, and had the other sign for 6. In the projected form, second variation came within 10% of self-consistent runs for 56 of the 58 of those that had both."}, "notes": ["The anisotropy is for 0 K, and includes the dipolar energy. We haven't tested the orbital moments against measurements.", "An element's sites are numbered as they come in the structure.", "The remaining notes are on the crystal's structure and ground state.", "r²SCAN can give a metal moments that are too large, or that the real one lacks, and can choose the wrong order."], "values": {"anisotropy_constant_MJ_per_m3": 0.035, "anisotropy_energy_meV_per_magnetic_atom": 0.016, "easy_axis": "[0.16 0 1]", "hard_axis": "[1 0 0.23]", "direction_is_clear_of_the_k_point_error": true, "spin_magnetisation_T": 0.11, "orbital_moments_μB": {"spins along [0.16 0 1]": {"V": -0.002, "Mn": 0.005}, "spins along b": {"V": -0.005, "Mn": 0.009}}}, "structure": {"cell": {"a": 8.112, "b": 3.128, "c": 6.086, "beta": 112.01}, "sites": [["V", "2a", 0, 0, 0], ["Mn", "2c", 0, 0, 0.5], ["Si", "4i", 0.3349, 0, 0.1721], ["Si", "4i", 0.3381, 0, 0.6649]], "relaxed_in": "r²SCAN", "starting_structure": "a calculated one from the Alexandria database"}, "ground_state": {"method": "r²SCAN", "program": "dft", "energy_above_hull_meV_per_atom": 39, "magnetic_order": "ferromagnetic"}, "notes_on_the_results": {"notes": ["Spin–orbit coupling is added to the collinear state by second variation. In r²SCAN the spin moments within atomic spheres are V −0.12, Mn 1.04, Si2 −0.04 μB.", "The easiest direction is [0.16 0 1]. Spins along b cost 0.0156 meV per magnetic atom more, and along [1 0 0.23], the hardest, 0.0576. The barrier between the first two is K = 0.0349 MJ/m³, to within about 0.0048 from the k-points and how they are summed.", "In meV per magnetic atom, the energy along b less that along [0.16 0 1] is made of +0.0214 from spin–orbit coupling in second variation with smearing, +0.0006 from removing the smearing and −0.0063 from the dipolar fields between the atoms (without a sample's shape). Half the change in each element's spin–orbit energy is V −0.0057, Mn +0.0257, Si +0.0013. That splits what two elements cause together equally between them, and would add up to the first part if second order were exact.", "Orbital moments are means over a site's atoms, projected on orthogonalised (Löwdin) atomic orbitals, in second variation, and positive where parallel to the atom's spin.", "The anisotropy field 2|K|/M would be 0.80 T and the hardness 1.90, but no field, magnetic hardness or energy product is given as a value where μ₀M is under 0.2 T.", "The dipolar part is summed over the spin density of the run without spin–orbit coupling. It leaves out each atom's field on itself, taking an atom to be all the points that lie nearest to it. With touching spheres as the atoms, it would be −0.0062 meV per magnetic atom, in place of −0.0063.", "In its projected form, r²SCAN sees the spin density only along the direction that is being tested, so a tilt of the spins away from that direction has no exchange field.", "The finest k-mesh has 5,184 points. The directions' energies are summed on it by tetrahedra, which have no smearing but converge more slowly with the k-mesh. The density, the spin and orbital moments and the elements' shares have a Gaussian smearing of 0.1 eV. The PAW data and the cutoff, of 528 eV, are the defaults of the DFT code."]}, "run_times": {"this_property": ["r²SCAN single point (6 atoms, 648 k-points, spin-polarised): 26 s on 4 vCPUs (Intel Xeon).", "NumPy and SciPy, dipolar sum over the spin density: 3 s on 4 vCPUs (Intel Xeon).", "r²SCAN single point with force-theorem magnetic anisotropy, continued from the converged state (6 atoms, 648 k-points, 5,184-point k-mesh for the non-self-consistent bands, spin-polarised): 2.8 min on 4 vCPUs (Intel Xeon).", "Together these used 13 vCPU-minutes."]}}